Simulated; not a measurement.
{"formula": "CoCrCl6", "space_group": "C2", "property": "refractive index and optical absorption", "method": {"name": "r²SCAN+U+rVV10 by independent particles, moved to HSE06's gap, without excitons, local fields, phonons or spin–orbit coupling", "program": "dft", "known_error": "In our test on pyrite, in which so large a shift was set by d levels, this method put the edge of absorption over 1 eV too high."}, "notes": ["In a magnet one shift for all transitions is crude, and those within an ion's own shell, which colour many such crystals, are missing. Local fields would lower the index and the absorption most for light polarised perpendicular to its layers. In our tests on four layered semiconductors, that index less the one within the layers was 0.2 to 0.6 too high, so a large birefringence may be half the real one, and a small one many times too small or of the wrong sign.", "The onsets share the error of HSE06's gap. In our tests on 44 magnetic insulators of 3d metals, HSE06 missed the measured gap, mostly an edge of absorption, by 0.7 eV on average, and was usually too wide.", "Coordinates of k are in the reciprocal axes of the conventional cell.", "The remaining notes are on the crystal's structure and ground state.", "In our tests on five chlorides and bromides, the gap in r²SCAN with a U was up to 1.5 eV too narrow.", "r²SCAN+U+rVV10 can choose the wrong magnetic order, or give one to a crystal that really has none."], "caution": "Some of these results are doubtful; see the notes after them.", "values": {"refractive_index_at_long_wavelengths": 2.08, "electronic_permittivity": 4.34, "refractive_index_at_589_nm": 2.18, "refractive_index_at_589_nm_by_polarisation": {"perpendicular to the ab plane": 2.09, "along b": 2.22, "at 3° from a": 2.22}, "birefringence_at_long_wavelengths": 0.109, "birefringence_at_589_nm": 0.136, "abbe_number": 14, "onset_of_direct_absorption_at_1_per_μm_eV": 3.41, "onset_above_band_gap_eV": 0.18, "onset_of_direct_absorption_at_10_per_μm_eV": 3.62, "direct_absorption_at_589_nm_per_μm": 0, "efficiency_of_an_ideal_solar_cell_0.5_μm_thick_by_direct_absorption_percent": 1.6}, "structure": {"cell": {"a": 5.866, "b": 10.159, "c": 6.026, "beta": 108.22}, "sites": [["Co", "2a", 0, 0, 0], ["Cr", "2a", 0, 0.3332, 0], ["Cl", "4c", 0.2187, 0.1617, 0.2301], ["Cl", "4c", 0.2425, 0.9923, 0.7729], ["Cl", "4c", 0.2426, 0.8461, 0.2285]], "relaxed_in": "r²SCAN+U+rVV10 (U = 2.3 eV on Co and 1 eV on Cr)", "starting_structure": "a calculated one from the Open Quantum Materials Database"}, "ground_state": {"method": "r²SCAN+U+rVV10", "program": "dft", "energy_above_hull_meV_per_atom": 46, "magnetic_order": "ferromagnetic", "kind_of_order_is_decided_in_this_method": false}, "notes_on_the_results": {"notes": ["The shift to HSE06's gap, of 1.30 eV, is probably set by d or f levels. It would then be false for the other transitions, and this spectrum far from the real one.", "Every transition is moved up by 1.30 eV, which makes the least direct gap 3.35 eV, as in HSE06. The band gap in HSE06 is 3.23 eV, and without phonons nothing is absorbed between the two.", "The transition across r²SCAN+U+rVV10's least direct gap, at the zone-boundary point k = (0.5, 0.5, 0), is weak: its Kane energy 2|p|²/m is 0.08 eV, as a mean over polarisations. The first transition at that point whose mean Kane energy is 1 eV or more lies 1.59 eV higher.", "The polarisations' onsets lie close together: their spread, from where one reaches 1 per μm to where all do, is 0.06 eV.", "Up to 10 eV, the mean ε₂, smoothed by 0.1 eV, has peaks of 4.6 at 4.9 eV, 4.2 at 6.8 eV and 0.90 at 9.7 eV.", "If this gap lies between the filled and the empty d levels of Co, HSE06 may overstate it, since in pyrite it sets such levels over 1 eV farther apart than GW does (Zhang and Jiang, 2021, Front. Chem. 9, 747972). The onsets would then be too high, and the index too low.", "The remaining notes are on the crystal's structure and ground state.", "The magnetic order is undecided, since the lowest states are too close to rank with confidence.", "The gap depends on the order: in r²SCAN+U+rVV10 and on the same k-points, another state, with opposed spins and no net moment, has a gap that is 0.15 eV wider."]}, "run_times": {"this_property": ["HSE06 single point with band energies (8 atoms, 48 k-points, bands at 5 k-points, spin-polarised): 93 s on 16 vCPUs (Intel Xeon).", "r²SCAN+U+rVV10 single point with independent-particle optics (8 atoms, 384 k-points, 81 bands, k·p interpolation between the k-points, spin-polarised): 2.2 min on 16 vCPUs (Intel Xeon).", "r²SCAN+U+rVV10 single point with independent-particle optics (8 atoms, 384 k-points, 1 k-point for the optics, 24 empty bands, spin-polarised): 5.2 min on 16 vCPUs (Intel Xeon).", "Together these used 2.4 vCPU-hours."]}}